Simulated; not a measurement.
{"formula": "Sr3Cr2NbO9", "space_group": "P-3m1", "property": "phonon spectrum", "method": {"name": "harmonic phonons by finite displacements in r²SCAN+U", "program": "Our DFT code for the forces and phonopy 4.13 for the interpolation, with our own scripts for the force constants and sums", "known_error": "In our tests of r²SCAN, 11 of 136 crystals with a measured structure had an imaginary mode, and in 7 crystals whose lowest mode was at 20i to 73i cm⁻¹, VASP's lay within 9 cm⁻¹ of it."}, "notes": ["The force constants are from frozen waves at 8 distinct wavevectors, on a superlattice that is at least 10 Å across.", "Its magnetic state has less symmetry than its space group, as has any distortion that comes with it, which can split modes, and where it makes two kinds of one named point, the softer is listed.", "The zone's boundary is listed only where a wave doubles the cell.", "The dispersion's lines are in the reciprocal axes of the conventional cell, and run from Γ up to the wave that doubles the primitive cell. A point with * is interpolated, which is least sure for the lowest branches, and can make a real mode imaginary. The moments make some equivalent directions unlike. Each line is only one of those, and its indices don't say which. Without the LO–TO splitting, its longitudinal modes may be too low at ζ = 0, and any interpolated point is less sure.", "A negative frequency is an imaginary one.", "The remaining notes are on the crystal's structure and ground state.", "r²SCAN+U can choose the wrong magnetic order, or give one to a crystal that really has none."], "caution": "Some of these results are doubtful; see the notes after them.", "structure": {"cell": {"a": 5.513, "c": 6.769}, "sites": [["Sr", "1a", 0, 0, 0], ["Sr", "2d", "1/3", "2/3", 0.322], ["Cr", "2d", "1/3", "2/3", 0.8425], ["Nb", "1b", 0, 0, 0.5], ["O", "3e", 0.5, 0, 0], ["O", "6i", 0.1683, 0.8317, 0.669]], "relaxed_in": "r²SCAN+U (U = 1 eV on Cr)", "starting_structure": "a calculated one from the Alexandria database"}, "values": {"has_imaginary_modes": true, "most_imaginary_frequency_cm-1": -440, "most_imaginary_at": "Γ", "highest_frequency_cm-1": 850, "optical_frequencies_at_gamma_cm-1": [-440, 115, 119, 120, 122, 124, 125, 127, 141, 144, 146, 150, 152, 153, 155, 159, 276, 290, 300, 301, 307, 312, 340, 345, 353, 356, 365, 375, 395, 413, 428, 432, 469, 471, 554, 572, 575, 602, 608, 615, 627, 839], "frequencies_at_zone_boundary_cm-1": {"L": [-398, 101, 104, 104, 106, 111, 113, 122, 139, 142, 151, 165, 168, 169, 189, 200, 206, 211, 242, 268, 295, 298, 299, 305, 310, 311, 325, 349, 351, 362, 398, 407, 413, 415, 481, 487, 495, 557, 558, 564, 592, 607, 613, 695, 823], "A": [-281, -47, -45, -22, 85, 87, 90, 92, 115, 129, 136, 137, 150, 164, 168, 177, 181, 191, 226, 243, 251, 281, 304, 318, 330, 343, 351, 371, 378, 382, 386, 395, 430, 431, 449, 449, 504, 574, 575, 579, 598, 612, 625, 655, 838], "M": [-254, 49, 97, 98, 106, 106, 112, 117, 118, 129, 135, 167, 188, 193, 202, 209, 218, 237, 238, 259, 267, 272, 284, 305, 314, 320, 343, 349, 352, 375, 389, 436, 436, 447, 468, 474, 490, 523, 567, 582, 593, 615, 638, 678, 822]}, "dispersion_cm-1": {"(ζ, 0, 0)": {"ζ = 0": [-440, 0, 0, 0, 115, 119, 120, 122, 124, 125, 127, 141, 144, 146, 150, 152, 153, 155, 159, 276, 290, 300, 301, 307, 312, 340, 345, 353, 356, 365, 375, 395, 413, 428, 432, 469, 471, 554, 572, 575, 602, 608, 615, 627, 839], "ζ = 1/4*": [-188, 63, 79, 92, 105, 115, 118, 120, 124, 125, 133, 155, 159, 164, 178, 183, 189, 209, 214, 261, 276, 282, 301, 307, 317, 340, 345, 350, 355, 366, 399, 404, 416, 425, 447, 472, 485, 557, 567, 580, 597, 609, 615, 650, 824], "ζ = 1/2": [68, 96, 101, 105, 111, 113, 115, 116, 123, 138, 170, 186, 191, 203, 206, 217, 230, 236, 240, 264, 279, 303, 313, 317, 327, 338, 342, 342, 374, 381, 390, 392, 430, 452, 464, 486, 505, 539, 557, 579, 582, 601, 616, 706, 819]}, "(ζ, ζ, 0)": {"ζ = 0": [-440, 0, 0, 0, 115, 119, 120, 122, 124, 125, 127, 141, 144, 146, 150, 152, 153, 155, 159, 276, 290, 300, 301, 307, 312, 340, 345, 353, 356, 365, 375, 395, 413, 428, 432, 469, 471, 554, 572, 575, 602, 608, 615, 627, 839], "ζ = 1/3*": [97, 100, 104, 104, 110, 112, 123, 125, 135, 147, 153, 159, 171, 193, 201, 232, 244, 253, 257, 263, 266, 290, 303, 313, 317, 328, 332, 347, 379, 389, 395, 413, 427, 432, 469, 481, 490, 543, 546, 568, 600, 603, 637, 706, 829], "ζ = 1/2": [-254, 49, 97, 98, 106, 106, 112, 117, 118, 129, 135, 167, 188, 193, 202, 209, 218, 237, 238, 259, 267, 272, 284, 305, 314, 320, 343, 349, 352, 375, 389, 436, 436, 447, 468, 474, 490, 523, 567, 582, 593, 615, 638, 678, 822]}, "(0, 0, ζ)": {"ζ = 0": [-440, 0, 0, 0, 115, 119, 120, 122, 124, 125, 127, 141, 144, 146, 150, 152, 153, 155, 159, 276, 290, 300, 301, 307, 312, 340, 345, 353, 356, 365, 375, 395, 413, 428, 432, 469, 471, 554, 572, 575, 602, 608, 615, 627, 839], "ζ = 1/4*": [-364, 52, 53, 61, 70, 80, 92, 108, 111, 119, 133, 135, 135, 153, 155, 165, 177, 181, 204, 272, 273, 286, 303, 306, 318, 344, 348, 358, 375, 377, 384, 403, 413, 430, 433, 456, 487, 562, 573, 586, 599, 608, 620, 634, 842], "ζ = 1/2": [-281, -47, -45, -22, 85, 87, 90, 92, 115, 129, 136, 137, 150, 164, 168, 177, 181, 191, 226, 243, 251, 281, 304, 318, 330, 343, 351, 371, 378, 382, 386, 395, 430, 431, 449, 449, 504, 574, 575, 579, 598, 612, 625, 655, 838]}}, "density_of_states": {"bin_width_cm-1": 50, "percent_of_modes": [0, 5, 18, 11, 7, 7, 12, 9, 7, 5, 2, 7, 5, 2, 0, 0, 2, 0], "percent_imaginary": 1.3}, "mean_frequency_cm-1": null, "zero_point_energy_meV_per_atom": null, "vibrational_entropy_J_per_K_mol_atoms": null, "isochoric_heat_capacity_J_per_K_mol_atoms": null}, "ground_state": {"method": "r²SCAN+U", "program": "our DFT code", "energy_above_hull_meV_per_atom": 17, "magnetic_order": "antiferromagnetic"}, "notes_on_the_results": {"notes": ["With so small a gap the electrons are smeared by 0.15 eV, as a metal's are, which can put some of them across it.", "The band gap in r²SCAN+U is too small for Born charges, so the LO–TO splitting is left out near Γ, and the top of each band of modes may be too low. So may the highest frequency, and any gap between the bands may be too wide or not be real.", "There are imaginary modes at 4 of the 8 wavevectors that were calculated. The lowest calculated mode is 440i cm⁻¹ at Γ. It has 84% of its kinetic energy on O and 13% on Cr. O moves furthest. So the crystal, as calculated, would distort at 0 K.", "The sums over the modes don't count as values, since they need every mode to be real. With every imaginary mode, which is 1.3% of all, taken as a real one of the same size, the sums over the zone give a mean frequency of 322 cm⁻¹, a zero-point energy of 59.9 meV per atom, and at 298 K an entropy of 21.5 and a heat capacity of 19.9 J/(K·mol of atoms). The lowest gap in the spectrum runs from 515 to 523 cm⁻¹.", "In a magnet with a gap, an imaginary mode of over half the spectrum's highest frequency may mean that the electrons' calculated state is itself unstable, or nearly so, to another order of charges or orbitals. Its size may then be far off, and it needn't show that the real crystal distorts.", "The forces are those of its calculated antiferromagnetic order at 0 K.", "The remaining notes are on the crystal's structure and ground state.", "The pattern of the opposed spins is in doubt, since the order that was lowest in rougher runs seems to lack a change of structure by which the ground state gained.", "In its magnetic order, a distortion strains the crystal by up to 1.0% and shifts atoms by up to 0.05 Å, which is averaged out in the structure that is given.", "In our tests on oxides of tetravalent or pentavalent Cr, so narrow a gap in r²SCAN with a U was typically a quarter of HSE06's. So it may be several times too narrow, though the only one that we could set against measurement was too wide."]}, "run_times": {"this_property": ["Our DFT code, r²SCAN+U single point, 234 runs (spin-polarised): from 97 s (30 atoms, 192 k-points) to 10 min (60 atoms, 96 k-points) on 16 vCPUs, summing to 21 h.", "phonopy, phonon spectrum and thermal properties from given force constants (15 atoms): 3 s on 4 vCPUs (AMD EPYC).", "phonopy, phonon density of states from given force constants (15 atoms): 2 s on 4 vCPUs (AMD EPYC).", "phonopy, phonon dispersion from given force constants (15 atoms): 2 s on 4 vCPUs (AMD EPYC).", "Together these used 342 vCPU-hours."]}}